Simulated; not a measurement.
{"formula": "NpGa4", "space_group": "Imma", "property": "Mössbauer parameters", "of": {"nucleus": "237Np"}, "method": {"name": "r²SCAN", "program": "dft", "known_error": "In our tests its isomer shifts missed 6 measured ones by 6 mm/s on average, of a range of 92."}, "notes": ["The parameters are for atoms at rest. They are calculated with harder PAW data than usual. Velocities are for the γ ray of 59.54 keV. The coupling is eQVzz, for the ground level's tabulated quadrupole moment Q of +3886 mb (Stone, IAEA, INDC(NDS)-0833, 2021).", "The isomer shift is against NpAl₂, from the density at the nucleus by a straight line that is fitted to the measured shifts of 6 sites. So few sites, of which only one is in a metal, make the known error itself unsure. The one of Np(VI) was missed by 16 mm/s when it was left out of the fit. We haven't compared this nucleus's calculated couplings with measured ones.", "Spin–orbit coupling is left out, which can move the gradients at and beside Np. In our tests it moved some heavy elements' by next to nothing, and Bi's in Bi₂Se₃ by over half.", "The gradients are those of the magnetic state, whose order, uneven filling of the orbitals or slight distortion can give a site a gradient or an asymmetry that the structure's symmetry forbids.", "The remaining notes are on the crystal's structure and ground state.", "A partly filled 5f shell has several states in r²SCAN, and a calculation can end in one that is up to 0.1 eV per atom above the lowest, with another gap and another ranking of the magnetic orders. In our tests, r²SCAN's volumes for metals with moments on uranium, plutonium or americium ran from 6% too small to 15% too large.", "The ground state's moments on neptunium are the spins alone, without the orbital moments that spin–orbit coupling brings. The real moments on neptunium, and their order, may be quite different, and in many such metals they vanish.", "DFT can miss strong correlation in the 5f bands of neptunium, so the real states at the Fermi level may be quite different.", "r²SCAN can give a metal moments that are too large, or that the real one lacks, and can choose the wrong order."], "caution": "The crystal's structure or ground state is in some doubt; see the notes after the results.", "values": {"sites": {"Np": {"isomer_shift_mm_per_s": 16, "quadrupole_coupling_mm_per_s": null}}}, "structure": {"cell": {"a": 4.346, "b": 6.338, "c": 13.749}, "sites": [["Np", "4e", 0, 0.25, 0.3877], ["Ga", "4a", 0, 0, 0], ["Ga", "4e", 0, 0.25, 0.6084], ["Ga", "8h", 0, 0.0382, 0.8021]], "relaxed_in": "r²SCAN", "starting_structure": "a calculated one from the Materials Project"}, "ground_state": {"method": "r²SCAN", "program": "dft", "energy_above_hull_meV_per_atom": 6, "magnetic_order": "antiferromagnetic"}, "notes_on_the_results": {"notes": ["At Np the calculation gives a quadrupole coupling eQVzz of +8.86 mm/s, from Vzz = +4.53 along c (towards a neighbouring Ga) and η = 0.17, with Vzz in 10²¹ V/m².", "No quadrupole coupling is given as a value, since the f shell may be partly filled, and this calculation can't be relied on for which of its orbitals are filled.", "No hyperfine field is given, since at Np it usually comes mostly from the 5f electrons' orbital moment, which needs spin–orbit coupling.", "The remaining notes are on the crystal's structure and ground state.", "In its magnetic order, a distortion shifts atoms by up to 0.01 Å, which is averaged out in the structure that is given."]}, "run_times": {"this_property": ["r²SCAN single point with electric field gradients, 2 runs (20 atoms, spin-polarised, 800 eV cutoff): 17 min (294 k-points) and 63 min (576 k-points) on 32 vCPUs."]}}